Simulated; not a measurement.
{"formula": "Rb3Cd2NiF9", "space_group": "P-3m1", "property": "refractive index and optical absorption", "method": {"name": "r²SCAN+U by independent particles, moved to HSE06's gap, without excitons, local fields, phonons or spin–orbit coupling", "program": "dft", "known_error": "We have no test on magnets, and in our tests on 54 other crystals with direct gaps over 1.2 eV, it missed the refractive index measured below the gap by 3% on average."}, "notes": ["In a magnet one shift for all transitions is crude, and those within an ion's own shell, which colour many such crystals, are missing.", "The onsets share the error of HSE06's gap. In our tests on 44 magnetic insulators of 3d metals, HSE06 missed the measured gap, mostly an edge of absorption, by 0.7 eV on average, and was usually too wide.", "The remaining notes are on the crystal's structure and ground state.", "In our tests on five chlorides and bromides, the gap in r²SCAN with a U was up to 1.5 eV too narrow. We have tested no fluoride, whose gap may be several eV too narrow.", "r²SCAN+U can choose the wrong magnetic order, or give one to a crystal that really has none."], "structure": {"cell": {"a": 6.066, "c": 7.448}, "sites": [["Rb", "1a", 0, 0, 0], ["Rb", "2d", "1/3", "2/3", 0.333], ["Cd", "2d", "1/3", "2/3", 0.8203], ["Ni", "1b", 0, 0, 0.5], ["F", "3e", 0.5, 0, 0], ["F", "6i", 0.1576, 0.8424, 0.655]], "relaxed_in": "r²SCAN+U (U = 2.4 eV on Ni)", "starting_structure": "a calculated one from the Alexandria database"}, "values": {"refractive_index_at_long_wavelengths": 1.52, "electronic_permittivity": 2.32, "refractive_index_at_589_nm": 1.53, "birefringence_at_long_wavelengths": 0.001, "birefringence_at_589_nm": 0.001, "abbe_number": 72, "onset_of_direct_absorption_at_1_per_μm_eV": 6.21, "onset_above_band_gap_eV": 0.97, "onset_of_direct_absorption_at_10_per_μm_eV": 7.09, "direct_absorption_at_589_nm_per_μm": 0, "efficiency_of_an_ideal_solar_cell_0.5_μm_thick_by_direct_absorption_percent": 0.0}, "ground_state": {"method": "r²SCAN+U", "program": "dft", "energy_above_hull_meV_per_atom": 0, "magnetic_order": "antiferromagnetic"}, "notes_on_the_results": {"notes": ["Every transition is moved up by 1.04 eV, which makes the least direct gap 5.25 eV, as in HSE06. That is also its band gap, to within 0.02 eV.", "The transition across r²SCAN+U's least direct gap is forbidden or nearly so: its Kane energy 2|p|²/m is under 0.01 eV. The first transition at that point whose mean Kane energy is 1 eV or more lies 1.76 eV higher.", "Direct absorption that is under 1 per μm, but can still matter in a thick piece, begins at the least direct gap of 5.25 eV.", "Some polarisation reaches 1 per μm at 6.19 eV, and at 6.41 eV all of them do, a spread of 0.22 eV. By axis, it is first reached at 6.20 eV across c and 6.40 eV along c.", "Up to 12 eV, the mean ε₂, smoothed by 0.1 eV, has peaks of 1.3 at 7.9 eV, 1.2 at 9.6 eV and 1.3 at 11.2 eV."]}, "run_times": {"this_property": ["HSE06 single point with band energies (30 atoms, 12 k-points, bands at 7 k-points, spin-polarised): 2.3 min on 16 vCPUs (Intel Xeon).", "r²SCAN+U single point with independent-particle optics (30 atoms, 72 k-points, 256 bands, k·p interpolation between the k-points, spin-polarised): 2.9 min on 16 vCPUs (Intel Xeon).", "r²SCAN+U single point with independent-particle optics (30 atoms, 72 k-points, 1 k-point for the optics, 65 empty bands, spin-polarised): 2.1 min on 16 vCPUs (Intel Xeon).", "Together these used 1.9 vCPU-hours."]}}